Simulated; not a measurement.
{"material": "amorphous Hf₆₃Si₃₇ oxide", "nominal_atomic_percent": {"Hf": 21.0, "O": 66.67, "Si": 12.33}, "how_its_cells_were_made": "The learned potential PET-MAD-S 1.6 cooled 6 melts of about 100 atoms (starting temperature 4000 to 4500 K) at 87 to 99 K/ps, with its pressure corrected to DFT's, to 45% of their starting temperature, and then to 300 K in a few ps. VASP, in r²SCAN+rVV10 without spin, then relaxed each glass's atoms and volume at 0 K. Springs kept the hot anions from pairing. So fast a quench leaves more disorder than a real glass has, and the composition may really crystallise or unmix.", "cell": "Number 6 of 6. One cell's values scatter about the glass's.", "atoms_in_the_cell": {"Hf": 21, "O": 66, "Si": 12}, "structure": {"method": "A learned potential's quench, last relaxed in r²SCAN+rVV10 by our DFT code.", "cubic_cell_side_angstrom": 10.739, "positions_angstrom": {"Hf": [[0.07, 2.44, 5.38], [6.87, 0.32, 3.14], [9.08, 5.12, 3.84], [9.4, 2.0, 8.44], [7.23, 10.21, 10.02], [1.0, 8.35, 4.42], [1.91, 5.14, 4.39], [9.36, 4.32, 0.09], [4.27, 9.6, 7.9], [3.11, 3.47, 1.58], [0.58, 6.58, 1.78], [10.58, 1.6, 2.44], [6.44, 2.8, 0.36], [9.02, 9.2, 1.84], [6.02, 3.46, 3.95], [3.07, 6.43, 7.26], [6.66, 7.27, 8.23], [9.46, 9.96, 7.0], [4.2, 1.79, 9.37], [2.77, 1.3, 3.9], [6.51, 6.23, 1.42]], "O": [[3.42, 5.57, 9.25], [3.14, 4.66, 6.15], [0.71, 0.91, 4.25], [2.43, 3.56, 10.42], [9.61, 5.44, 1.88], [9.18, 4.12, 7.58], [0.7, 9.95, 7.29], [9.72, 3.13, 3.84], [6.61, 1.47, 5.0], [1.99, 1.89, 2.15], [8.08, 8.25, 9.43], [6.96, 5.5, 7.4], [4.82, 7.38, 7.4], [5.85, 9.15, 8.98], [6.95, 10.19, 1.33], [0.19, 6.21, 3.91], [9.09, 5.95, 9.59], [4.2, 2.89, 3.35], [4.49, 9.78, 6.0], [10.45, 8.0, 8.48], [1.8, 4.9, 2.31], [0.16, 4.64, 5.89], [4.77, 7.16, 1.74], [5.89, 6.34, 9.94], [5.21, 3.2, 6.06], [3.14, 1.74, 5.8], [6.89, 5.06, 3.08], [9.19, 10.17, 0.02], [7.72, 4.12, 5.26], [10.3, 2.94, 1.12], [1.14, 5.93, 10.69], [2.02, 7.05, 5.65], [3.33, 0.07, 9.1], [3.88, 5.59, 3.79], [8.9, 0.42, 2.78], [6.19, 1.14, 9.94], [5.31, 0.94, 7.54], [0.48, 2.69, 7.36], [7.59, 9.27, 4.0], [2.51, 8.27, 8.16], [10.6, 8.41, 2.8], [8.4, 0.16, 8.45], [1.37, 5.38, 8.05], [0.38, 10.7, 1.39], [7.77, 7.66, 1.65], [0.12, 4.0, 9.32], [9.86, 8.82, 5.3], [2.28, 7.46, 2.89], [4.45, 2.14, 0.63], [8.33, 2.68, 10.01], [7.78, 8.54, 6.65], [2.49, 9.81, 4.32], [7.41, 4.56, 0.6], [1.08, 9.56, 9.97], [4.75, 4.73, 0.86], [10.13, 7.83, 0.46], [3.32, 2.97, 8.05], [5.47, 3.7, 9.42], [1.73, 3.18, 4.41], [0.01, 1.13, 9.57], [4.55, 8.08, 4.1], [9.51, 1.07, 6.37], [4.69, 0.04, 3.55], [8.32, 6.74, 4.7], [7.3, 2.65, 7.35], [6.71, 2.29, 2.42]], "Si": [[3.58, 3.12, 6.5], [1.08, 8.95, 8.49], [0.14, 4.31, 7.54], [4.12, 9.56, 4.48], [0.05, 10.64, 10.58], [7.71, 4.2, 6.88], [4.82, 5.09, 9.99], [9.5, 7.47, 9.75], [3.89, 7.03, 3.06], [1.67, 4.79, 9.67], [6.12, 1.85, 6.52], [8.27, 8.27, 5.08]]}}, "density": {"method": "The volume that VASP's r²SCAN+rVV10 gave after the learned potential's quench.", "known_error": "It was 4% from the measured density (root mean square) in 45 oxide glasses and dense films.", "g_per_cm3": 6.89}, "thermal_conductivity": {"method": "Calculated by the harmonic theory of Allen and Feldman, in r²SCAN+rVV10 without spin, by our plane-wave PAW DFT code. That relaxed the cell's atoms again at its volume, to 0.003 eV/Å, and found its force constants by perturbation theory, at 500 eV and Γ. They were interpolated to 4×4×4 wavevectors, with the long-ranged forces of the Born charges. A mode's diffusivity sums its couplings to the others by the heat flux, and we gave that sum's delta function a Gaussian's standard deviation of 1.3 meV, which is four spacings of the lower half of the modes. The modes have Bose–Einstein statistics, and the structure is frozen at every temperature. Anharmonicity, the long free paths of sound waves, any electrons' heat and a film's interfaces are left out.", "known_error": "It usually reads low, and it failed its check on films. For about 55 bulk oxide glasses at room temperature, it gave a median 0.8 of the measured value, and 0.65 to 1.1 for eight in ten. About a quarter of those were measured as diffusivities, which we multiplied by our own heat capacities. For 19 oxide and nitride films the median was 0.8 too, but that range was 0.5 to 1.6, and it predicted the changes between one laboratory's films no better than assuming none. In–Zn and In–Ga–Zn oxides read 0.45 to 0.75, and no oxide of Hf or Zr could be checked. Other temperatures are nearly unchecked, and the cold values can be much lower still, as Si₃N₄'s was at 100 K.", "at_300_k_w_per_m_k": 0.683, "along_x_y_and_z_at_300_k_w_per_m_k": [0.663, 0.685, 0.703], "by_temperature_w_per_m_k": {"100 K": 0.338, "150 K": 0.465, "200 K": 0.56, "250 K": 0.631, "300 K": 0.683, "400 K": 0.752, "500 K": 0.793, "600 K": 0.818}}, "dielectric_response": {"method": "Perturbation theory in r²SCAN+rVV10 by our DFT code, on a shifted 2×2×2 mesh, with the ions' part from the harmonic modes at Γ. One soft mode can dominate that part in a cell.", "known_error": "These weren't themselves checked against measurements. In 356 oxide cells both constants were a median 2% above those of a method in VASP, whose static constant erred by about 25% against measured oxides. That one was 1.6 to 1.8 times too high for five of nine films with much La or Zr, and only 0.4 to 0.6 of the four highest measured constants, those of Nb₂O₅, SrTa₂O₆, LaLuO₃ and a bismuth borate.", "electronic_dielectric_constant": 3.59, "static_dielectric_constant": 14.0, "mean_born_charges_e": {"Hf": 4.87, "O": -2.19, "Si": 3.5}}, "run_times": ["r²SCAN+rVV10 relaxation, perturbation theory with a field and Allen–Feldman sums in our DFT code (99 atoms): 739 s on 16 vCPUs (AMD EPYC)."]}